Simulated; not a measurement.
{"formula": "Sn2Te2Se", "space_group": "R-3m", "property": "Bader charges", "method": {"name": "r²SCAN+rVV10, with Bader's analysis of the density", "program": "our DFT code", "known_error": "In our tests on over 100 crystals, our DFT code's and VASP's mean charges of an element differed by 0.01 e in the median, and by about 0.3 e at most, in perchlorates, where our DFT code's match a calculation with all the electrons."}, "notes": ["A Bader charge is not an oxidation state: in a salt it's usually smaller, and in an alloy it also counts how the atoms share the space.", "Our own script averages the atoms' charges, and gives any maximum of the density on a bond between two like atoms of a non-metal or metalloid to those atoms.", "Electrons between the atoms, as in an electride, count as an atom's unless the density has a maximum there.", "The values leave out spin–orbit coupling."], "structure": {"cell": {"a": 4.171, "c": 29.646}, "sites": [["Sn", "6c", 0, 0, 0.3924], ["Te", "6c", 0, 0, 0.2178], ["Se", "3a", 0, 0, 0]], "relaxed_in": "r²SCAN+rVV10", "starting_structure": "a calculated one from the Alexandria database"}, "values": {"mean_charges_e": {"Sn": 0.85, "Te": -0.46, "Se": -0.79}, "mean_basin_volumes_Å3": {"Sn": 22.0, "Te": 38.5, "Se": 28.0}}, "ground_state": {"method": "r²SCAN+rVV10", "program": "our DFT code", "energy_above_hull_meV_per_atom": 13, "magnetic_order": "none"}, "repeats": [{"of": "Bader's analysis", "report": ["The program critic2 divided VASP's r²SCAN+rVV10 density of our DFT code's structure among the atoms by Bader's method.", "Bader charges, in e, as each element's mean: Sn +0.85, Te −0.46 and Se −0.79."]}], "run_times": {"this_property": ["Our DFT code, r²SCAN+rVV10 single point with Bader charges (5 atoms, 722 k-points): 24 s on 4 vCPUs (AMD EPYC)."]}}